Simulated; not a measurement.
{"material": "amorphous Hf₀.₆Si₀.₄O₁.₇₁N₀.₁₉ on 4H-SiC", "family": "amorphous insulators on GaN and silicon carbide", "design": {"channel": "4H-SiC", "host": "Hf", "guest": "Si", "share": 0.4, "nitrogen": 0.1}, "what": "one cell of amorphous Hf₀.₆Si₀.₄O₁.₇₁N₀.₁₉", "formula": "Hf21N6O61Si14", "method": "Quenched from the melt with the learned potential PET-MAD, which also gave the vibrations, and relaxed with its cell in r²SCAN (our DFT code). The gap with vibrations is from one snapshot, so its difference from the gap at rest is noisy. A gap is at Γ. It passes over one filled level for every 20 anions, and up to as many empty ones that are spread over fewer than ten atoms. The optical permittivity is from r²SCAN in VASP.", "check_against_measurements": {"summary": "Barriers for holes were compared with 18 photoemission values from three groups, mostly of simple oxides on GaN. A change of insulator within one group's values was 0.63 eV off, against 1.03 eV for predicting no change, but among the metal oxides alone it was hardly better than predicting no change. Barriers for electrons failed the same check (1.6 eV off, no better than no change), and oxynitrides, the interface's own dipole and the other properties are unchecked.", "properties": {"barrier for holes": {"bar": "missed, with an error in a change of 0.63 eV, where 0.5 was allowed and predicting no change gives 1.03", "least_change_taken_as_resolved": "0.65 eV"}}, "failed": {"barrier for electrons": "an error in a change of 1.63 eV, against a bar of 0.50 and 1.60 for predicting no change"}}, "known_limit": "Against 12 measured cases on GaN and SiC, ten of this method's conduction edges were within about 0.8 eV, as often high as low. MgO's was about 3 eV too low, and that of an oxide of Al and Ti 1.5 eV too high. So a change in the barrier for electrons between insulators was no better than predicting none.", "caveats": ["By our own rule, a cell is partly crystallised if its cations' strongest Bragg peak is over half a perfect crystal's. Glassy ones have 0.15 to 0.4 of it, and some lie between.", "The hybrid's gaps of these glasses can miss those of real films by about 2 eV either way. Silica's is 9.9 eV against a measured 8.9 (Afanas'ev and Stesmans, 2000), and MgO's barriers on GaN are 2.3 eV for holes and 0.1 for electrons, against a measured 1.2 and 2.8 (Supardan and colleagues, 2019)."], "quench_ps": 13.8, "partly_crystallised": false, "density_g_cm3": 6.122, "optical_permittivity_zz": 3.361, "gap_ev": {"r2scan": 4.301, "hse06": 5.294, "dielectric_dependent_pbe0": 6.485, "dielectric_dependent_pbe0_with_vibrations": 6.174}, "cations": {"Hf": {"anions_around": 6.333, "median_bond_angstrom": 2.153}, "Si": {"anions_around": 4.0, "median_bond_angstrom": 1.639}}, "largest_force_left_ev_angstrom": 0.053, "structure_from_learned_potential": {"lattice_angstrom": [[11.166, 0.0, 0.0], [0.0, 11.166, 0.0], [0.0, 0.0, 11.166]], "sites_fractional": [["Hf", 0.4852, 0.259, 0.4362], ["Hf", 0.4719, 0.7809, 0.3291], ["O", 0.4321, 0.3132, 0.2519], ["O", 0.9665, 0.1675, 0.8843], ["Si", 0.8885, 0.074, 0.379], ["O", 0.259, 0.8217, 0.8687], ["O", 0.5373, 0.612, 0.3769], ["Si", 0.5741, 0.9998, 0.2493], ["O", 0.188, 0.0147, 0.2983], ["O", 0.4048, 0.1409, 0.5336], ["Hf", 0.182, 0.6362, 0.2126], ["N", 0.0275, 0.379, 0.9698], ["O", 0.8906, 0.9549, 0.2978], ["Si", 0.3722, 0.8403, 0.5949], ["Si", 0.9806, 0.5573, 0.4124], ["Hf", 0.1188, 0.4435, 0.8139], ["Si", 0.4142, 0.7137, 0.0404], ["O", 0.7297, 0.5165, 0.5234], ["O", 0.9295, 0.7479, 0.7125], ["O", 0.9374, 0.4161, 0.4078], ["Hf", 0.119, 0.7492, 0.9576], ["O", 0.7676, 0.875, 0.8441], ["O", 0.355, 0.3124, 0.6805], ["O", 0.3139, 0.9203, 0.4899], ["O", 0.6107, 0.476, 0.1112], ["O", 0.3131, 0.4923, 0.2179], ["O", 0.4327, 0.9648, 0.257], ["N", 0.1794, 0.2474, 0.8379], ["Hf", 0.5024, 0.495, 0.2481], ["O", 0.998, 0.8676, 0.9041], ["Si", 0.9051, 0.8645, 0.796], ["Si", 0.8152, 0.0523, 0.6306], ["N", 0.1864, 0.105, 0.6169], ["Hf", 0.6352, 0.1576, 0.9996], ["Si", 0.2931, 0.3425, 0.2092], ["O", 0.6279, 0.8806, 0.3113], ["O", 0.1364, 0.8108, 0.133], ["O", 0.8253, 0.0027, 0.495], ["N", 0.1338, 0.6318, 0.8096], ["Si", 0.6815, 0.9894, 0.8192], ["Hf", 0.8276, 0.58, 0.6882], ["O", 0.8485, 0.4683, 0.112], ["O", 0.0431, 0.6128, 0.0689], ["O", 0.6371, 0.3644, 0.338], ["Hf", 0.7755, 0.3428, 0.5236], ["O", 0.6238, 0.2617, 0.5425], ["O", 0.2071, 0.2866, 0.3108], ["O", 0.4231, 0.9028, 0.7147], ["O", 0.9249, 0.9874, 0.7094], ["O", 0.0637, 0.4416, 0.2043], ["Hf", 0.1534, 0.9879, 0.4669], ["O", 0.9695, 0.5823, 0.5584], ["Hf", 0.8717, 0.3343, 0.8393], ["Si", 0.6967, 0.2398, 0.2886], ["O", 0.7422, 0.1147, 0.8659], ["O", 0.211, 0.4936, 0.6331], ["Hf", 0.3748, 0.9579, 0.8812], ["O", 0.0207, 0.124, 0.4208], ["O", 0.1175, 0.5946, 0.3788], ["Hf", 0.2636, 0.9348, 0.1657], ["O", 0.7405, 0.756, 0.5173], ["O", 0.2616, 0.2982, 0.0723], ["O", 0.3032, 0.4655, 0.8612], ["O", 0.9131, 0.5131, 0.8307], ["O", 0.6842, 0.0102, 0.6745], ["O", 0.4037, 0.8609, 0.0473], ["O", 0.632, 0.0327, 0.1235], ["Hf", 0.605, 0.6444, 0.5592], ["Si", 0.3231, 0.1613, 0.6514], ["Hf", 0.0291, 0.2844, 0.3058], ["O", 0.2792, 0.6538, 0.0446], ["O", 0.4858, 0.7835, 0.5163], ["O", 0.3725, 0.1225, 0.7858], ["O", 0.0084, 0.1989, 0.1574], ["O", 0.4634, 0.6798, 0.9095], ["N", 0.2754, 0.7341, 0.6346], ["O", 0.671, 0.6434, 0.7221], ["O", 0.7125, 0.2639, 0.1447], ["O", 0.4864, 0.6719, 0.1629], ["O", 0.0387, 0.8428, 0.4992], ["Hf", 0.1021, 0.2007, 0.0046], ["Hf", 0.871, 0.8156, 0.4179], ["Hf", 0.1068, 0.6841, 0.6339], ["Si", 0.7264, 0.4017, 0.0788], ["O", 0.2997, 0.7603, 0.28], ["O", 0.0145, 0.3414, 0.7045], ["O", 0.7814, 0.3945, 0.6963], ["O", 0.5592, 0.994, 0.896], ["N", 0.8254, 0.2103, 0.356], ["O", 0.5944, 0.1338, 0.3203], ["Hf", 0.0515, 0.1691, 0.7217], ["Hf", 0.3304, 0.6412, 0.7926], ["O", 0.4864, 0.2356, 0.9771], ["O", 0.4402, 0.5477, 0.6597], ["Hf", 0.3463, 0.293, 0.8842], ["O", 0.2418, 0.0417, 0.0151], ["Si", 0.3471, 0.4461, 0.6072], ["Si", 0.9936, 0.4749, 0.081], ["O", 0.7249, 0.3405, 0.9477], ["O", 0.8631, 0.1885, 0.6321], ["O", 0.9007, 0.6575, 0.3427], ["O", 0.3953, 0.4094, 0.4748]]}, "structure_after_r2scan": {"lattice_angstrom": [[11.499, -0.204, -0.097], [-0.204, 10.905, 0.361], [-0.097, 0.361, 11.268]], "sites_fractional": [["Hf", 0.492, 0.2488, 0.4468], ["Hf", 0.471, 0.7712, 0.3159], ["O", 0.4271, 0.3083, 0.2626], ["O", 0.9605, 0.153, 0.8887], ["Si", 0.8869, 0.0682, 0.3779], ["O", 0.2643, 0.8264, 0.8485], ["O", 0.5364, 0.6031, 0.3711], ["Si", 0.5589, 0.0063, 0.2436], ["O", 0.1772, 0.9959, 0.3077], ["O", 0.4106, 0.1444, 0.5634], ["Hf", 0.181, 0.6278, 0.2062], ["N", 0.0165, 0.3704, 0.9776], ["O", 0.8888, 0.9461, 0.3051], ["Si", 0.388, 0.8428, 0.5787], ["Si", 0.975, 0.5606, 0.411], ["Hf", 0.1048, 0.4453, 0.8276], ["Si", 0.4071, 0.7228, 0.038], ["O", 0.7234, 0.5114, 0.5198], ["O", 0.888, 0.7533, 0.7299], ["O", 0.937, 0.4146, 0.4136], ["Hf", 0.1291, 0.7483, 0.9396], ["O", 0.7862, 0.9072, 0.8734], ["O", 0.3485, 0.3098, 0.6998], ["O", 0.3202, 0.9409, 0.4951], ["O", 0.6182, 0.4883, 0.1108], ["O", 0.3148, 0.4908, 0.2202], ["O", 0.4215, 0.9684, 0.2555], ["N", 0.1695, 0.2433, 0.8527], ["Hf", 0.5074, 0.4909, 0.2431], ["O", 0.0103, 0.8668, 0.8988], ["Si", 0.9039, 0.8691, 0.8069], ["Si", 0.8299, 0.0508, 0.625], ["N", 0.183, 0.1155, 0.6216], ["Hf", 0.629, 0.1797, 0.991], ["Si", 0.2926, 0.3388, 0.2164], ["O", 0.6147, 0.8804, 0.2942], ["O", 0.1408, 0.7973, 0.1225], ["O", 0.8324, 0.9907, 0.4992], ["N", 0.1386, 0.634, 0.7843], ["Si", 0.7013, 0.0142, 0.8248], ["Hf", 0.8256, 0.5836, 0.6878], ["O", 0.8523, 0.4745, 0.1145], ["O", 0.0507, 0.6059, 0.0433], ["O", 0.6362, 0.3627, 0.3338], ["Hf", 0.7796, 0.3409, 0.5245], ["O", 0.6345, 0.2459, 0.5403], ["O", 0.2018, 0.2826, 0.3145], ["O", 0.4529, 0.8854, 0.6995], ["O", 0.9351, 0.9906, 0.7101], ["O", 0.0623, 0.4527, 0.2066], ["Hf", 0.1563, 0.9901, 0.4775], ["O", 0.9568, 0.5998, 0.5505], ["Hf", 0.8654, 0.3216, 0.8432], ["Si", 0.6942, 0.2385, 0.2895], ["O", 0.7427, 0.154, 0.8585], ["O", 0.2193, 0.4874, 0.6086], ["Hf", 0.4098, 0.9332, 0.8583], ["O", 0.0181, 0.1173, 0.4202], ["O", 0.1129, 0.5975, 0.387], ["Hf", 0.253, 0.9331, 0.1744], ["O", 0.7419, 0.7487, 0.5132], ["O", 0.2623, 0.3005, 0.0808], ["O", 0.2931, 0.4706, 0.8638], ["O", 0.9151, 0.509, 0.8267], ["O", 0.7047, 0.0162, 0.6812], ["O", 0.3914, 0.8716, 0.0444], ["O", 0.6066, 0.0508, 0.1165], ["Hf", 0.6048, 0.6353, 0.5543], ["Si", 0.3178, 0.16, 0.6669], ["Hf", 0.0284, 0.2856, 0.3123], ["O", 0.2797, 0.6514, 0.0375], ["O", 0.4874, 0.7816, 0.4984], ["O", 0.3567, 0.1001, 0.8001], ["O", 0.9989, 0.2041, 0.1704], ["O", 0.4578, 0.7142, 0.9047], ["N", 0.2902, 0.7325, 0.6199], ["O", 0.6652, 0.6223, 0.7163], ["O", 0.7057, 0.2702, 0.1449], ["O", 0.4824, 0.6721, 0.1547], ["O", 0.0535, 0.8341, 0.5098], ["Hf", 0.0833, 0.1858, 0.0161], ["Hf", 0.8837, 0.8043, 0.4315], ["Hf", 0.1371, 0.6569, 0.5965], ["Si", 0.7285, 0.4146, 0.0791], ["O", 0.2994, 0.7481, 0.2777], ["O", 0.0131, 0.3444, 0.7146], ["O", 0.7873, 0.3847, 0.6945], ["O", 0.5774, 0.0087, 0.889], ["N", 0.8212, 0.2042, 0.3535], ["O", 0.5903, 0.1298, 0.3226], ["Hf", 0.0541, 0.1689, 0.7305], ["Hf", 0.3323, 0.6468, 0.7855], ["O", 0.4858, 0.2518, 0.9623], ["O", 0.4381, 0.5461, 0.6649], ["Hf", 0.3283, 0.2967, 0.9029], ["O", 0.1985, 0.052, 0.0504], ["Si", 0.3525, 0.4398, 0.6105], ["Si", 0.9908, 0.4721, 0.0786], ["O", 0.7269, 0.3604, 0.949], ["O", 0.8773, 0.1907, 0.6169], ["O", 0.9016, 0.6613, 0.333], ["O", 0.4113, 0.3988, 0.4895]]}, "run_times": ["r²SCAN and HSE06 on the channel's crystal in our DFT code (8 atoms): 8 s on 16 vCPUs (Intel Xeon).", "melt, quench and vibrations of the glass with PET-MAD, 6 runs (102 atoms): 2,027 to 3,447 s each on 4 vCPUs (AMD EPYC).", "r²SCAN relaxation of the glass in our DFT code, 6 runs (102 atoms): 190 to 937 s each on 16 vCPUs (AMD EPYC, Intel Xeon).", "levels of the glass in our DFT code, once with HSE06 and twice with dielectric-dependent PBE0, 6 runs (102 atoms): 334 to 642 s each on 16 vCPUs (AMD EPYC).", "melt and quench of the insulator on the channel with PET-MAD, 10 runs (281 atoms): 1,062 to 3,410 s each on 16 vCPUs (AMD EPYC, Intel Xeon).", "r²SCAN relaxation of the stack in our DFT code, 10 runs (377 atoms): 217 to 727 s each on 16 vCPUs (AMD EPYC, Intel Xeon)."]}